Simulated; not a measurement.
{"formula": "SnSe2", "space_group": "R-3m", "property": "Mössbauer parameters", "of": {"nucleus": "119Sn"}, "method": {"name": "r²SCAN+rVV10", "program": "dft", "known_error": "In our tests its isomer shifts missed 27 measured ones by 0.12 mm/s on average, and its splittings were typically a quarter off, and too large for tin(II)."}, "notes": ["The parameters are for atoms at rest. Velocities are for the γ ray of 23.87 keV. The splitting has the sign of eQVzz, for the excited level's tabulated quadrupole moment Q of −132 mb (Stone, IAEA, INDC(NDS)-0833, 2021).", "The isomer shift is against CaSnO₃ or SnO₂, from the density at the nucleus by a straight line that is fitted to the measured shifts of 27 sites. How well it ranks similar crystals hasn't been tested.", "Spin–orbit coupling is left out, which can move the gradients at and beside Sn. In our tests it moved some heavy elements' by next to nothing, and Bi's in Bi₂Se₃ by over half."], "caution": "The crystal's structure or ground state is in some doubt; see the notes after the results.", "values": {"sites": {"Sn": {"isomer_shift_mm_per_s": 1.34, "quadrupole_splitting_mm_per_s": -0.01, "Vzz_1e21_V_per_m2": 0.092, "asymmetry": 0, "Vzz_axis": "along c"}}}, "structure": {"cell": {"a": 3.824, "c": 19.029}, "sites": [["Sn", "3a", 0, 0, 0], ["Se", "6c", 0, 0, 0.2506]], "relaxed_in": "r²SCAN+rVV10", "starting_structure": "a calculated one from the Alexandria database"}, "ground_state": {"method": "r²SCAN+rVV10", "program": "dft", "energy_above_hull_meV_per_atom": 6, "magnetic_order": "none"}, "notes_on_the_results": {"notes": ["By Löwdin's projections, Sn's valence shell holds 1.25 s and 2.09 p electrons, of which the p orbital along the axis of Vzz holds 0.69 electrons, and the two across it 0.70 each on average. These counts move charge from anions to cations, so they compare only between sites with like neighbours, and to about 0.03 electron. In our tests an imbalance of under 0.2 electron followed the gradient poorly. In a few test crystals an s electron was worth about +3.6 mm/s of shift, and a p electron −0.4.", "The remaining notes are on the crystal's structure and ground state.", "The crystal's relaxation began in space group C2/m with 3 atoms in the primitive cell, and ended within 0.03 Å of the higher symmetry of space group R-3m.", "The crystal lies 6 meV per atom above another structure of this formula, a measured one (COD 1548807) in space group P-3m1.", "At its size, the gap in r²SCAN+rVV10 is typically 20 to 40% too narrow, by our tests, and can be under half the real one."]}, "run_times": {"this_property": ["r²SCAN+rVV10 single point with electric field gradients (3 atoms, 500 k-points): 7 s on 4 vCPUs (AMD EPYC).", "r²SCAN+rVV10 single point (3 atoms, 500 k-points): 7 s on 4 vCPUs (AMD EPYC).", "Together these used 56 vCPU-seconds."]}}